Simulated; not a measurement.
{"formula": "Sm2MoO6", "space_group": "C2/c", "property": "lattice thermal conductivity", "of": {"temperature_K": 300}, "method": {"name": "the phonons' Boltzmann equation with three-phonon, four-phonon and isotope scattering, and wave-like tunnelling between branches, on forces from r²SCAN", "program": "Our DFT code, phono3py 4.13 and FourPhonon 1.3, with our own scripts for the force constants", "known_error": "In our test of r²SCAN near 300 K on 44 crystals that are bonded in three dimensions, it lay typically 13% above single crystals' measured values and 50% above polycrystals', and one in ten was off by a factor of 2."}, "notes": ["The crystal is taken as perfectly ordered, and any mixing of its elements on one kind of site, as in a solid solution, would usually lower the conductivity, and greatly if their masses differ widely.", "The conductivity is a mean over directions, for the perfect lattice as it is at 0 K, whether or not that survives to this temperature.", "The force constants were fitted to the forces in 70 randomly displaced supercells, with Born charges found by perturbation theory in our DFT code with r²SCAN.", "The strongest bonds set the cubic forces' share, which says little of a loosely held atom.", "The carriers' medians are weighted by the heat that each mode carries, and that of the free path needn't be the product of the other two. These medians follow whichever modes still carry the heat, so more scattering can raise them.", "Branches are counted from the lowest at each wavevector.", "The phonons' mesh has 126 wavevectors, and a listed mode's share of the heat is that of all its equivalent wavevectors together. The modes nearest Γ also stand for the longer waves that the mesh misses, so their shares, and those of the lowest frequencies, depend on the mesh.", "Tunnelling between branches is in the conductivity, and is left out of the shares of the heat and of the medians.", "The 4f levels of Sm, which scatter phonons and hold heat in a real crystal, are left out.", "An element's sites are numbered in the order in which the structure lists them.", "Wavevectors q are in the reciprocal axes of the conventional cell.", "Our tests of these vibrations against measurement had no crystal with a partly filled 4f shell in the core.", "The remaining notes are on the crystal's structure and ground state.", "Sm is calculated as trivalent, with its 4f electrons held in the core, so their moment and levels are left out. Its PAW file is pslibrary's, regenerated with an added f projector that was set by agreement with VASP.", "Sm's empty 4f level may really lie below the conduction band, and narrow the gap.", "The gap in r²SCAN is usually too narrow, unless a real 4f level lies inside it."], "values": {"conductivity_W_per_m_K": 2.8, "conductivity_by_axis_W_per_m_K": {"a": 2.6, "b": 2.4, "c": 3.3}, "isotopically_pure_conductivity_W_per_m_K": 2.8, "conductivity_in_100_nm_grains_W_per_m_K": 2.2, "conductivity_by_axis_within_one_100_nm_grain_W_per_m_K": {"a": 2.1, "b": 1.9, "c": 2.6}, "frequency_below_which_heat_is_carried_in_100_nm_grains_cm-1": {"50%": 59, "90%": 232}, "percent_of_heat_by_the_lowest_three_branches_in_100_nm_grains": 60, "lattice_thermal_diffusivity_mm2_per_s": 1.2, "isochoric_heat_capacity_MJ_per_m3_K": 2.37, "heat_carriers": {"median_free_path_nm": 27, "median_speed_km_per_s": 2.6, "median_lifetime_ps": 8.9, "percent_of_heat_capacity_that_carries_half_the_heat": 0.63}, "frequency_below_which_heat_is_carried_cm-1": {"50%": 52, "90%": 166}, "percent_of_heat_by_frequency_cm-1": {"0 to 50": 43, "50 to 100": 39, "100 to 150": 6, "150 to 200": 3, "200 to 250": 2, "250 to 300": 1, "300 to 350": 1, "over 350": 5}, "percent_of_heat_by_branch": {"1": 21, "2": 27, "3": 21, "4": 6, "5": 3, "6": 1, "7 to 108": 21}, "modes_that_carry_the_most_heat": [{"branch": 3, "at": "q = (0, 0, 1/7)", "equivalent_wavevectors": 2, "frequency_cm-1": 53, "speed_km_per_s": 5.5, "lifetime_ps": 15, "percent_of_heat": 4.9}, {"branch": 3, "at": "q = (0, 1/3, 0)", "equivalent_wavevectors": 2, "frequency_cm-1": 52, "speed_km_per_s": 5.0, "lifetime_ps": 12, "percent_of_heat": 4.0}, {"branch": 3, "at": "q = (1/3, 0, 0)", "equivalent_wavevectors": 2, "frequency_cm-1": 39, "speed_km_per_s": 5.3, "lifetime_ps": 16, "percent_of_heat": 3.7}, {"branch": 2, "at": "q = (1/3, 1/3, 0)", "equivalent_wavevectors": 4, "frequency_cm-1": 36, "speed_km_per_s": 2.8, "lifetime_ps": 20, "percent_of_heat": 3.1}, {"branch": 2, "at": "q = (0, 1/3, 1/7)", "equivalent_wavevectors": 4, "frequency_cm-1": 41, "speed_km_per_s": 2.8, "lifetime_ps": 18, "percent_of_heat": 2.7}, {"branch": 2, "at": "q = (1/3, 0, −1/7)", "equivalent_wavevectors": 2, "frequency_cm-1": 28, "speed_km_per_s": 2.8, "lifetime_ps": 29, "percent_of_heat": 2.4}, {"branch": 1, "at": "q = (1/3, 1/3, 0)", "equivalent_wavevectors": 4, "frequency_cm-1": 32, "speed_km_per_s": 2.7, "lifetime_ps": 15, "percent_of_heat": 2.2}, {"branch": 2, "at": "q = (0, 0, 1/7)", "equivalent_wavevectors": 2, "frequency_cm-1": 28, "speed_km_per_s": 3.0, "lifetime_ps": 23, "percent_of_heat": 2.2}], "heat_capacity_weighted_anharmonic_linewidth_percent_of_frequency": 2.4, "cubic_forces_at_classical_thermal_displacements_percent_of_harmonic": 14, "four_phonon_percent_of_heat_carrying_phonons_scattering": 5, "tunnelling_percent_of_conductivity": 19}, "structure": {"cell": {"a": 16.617, "b": 11.277, "c": 5.465, "beta": 108.17}, "sites": [["Sm", "4e", 0, 0.1098, 0.25], ["Sm", "4e", 0, 0.6336, 0.25], ["Sm", "8f", 0.1703, 0.1167, 0.8813], ["Mo", "8f", 0.1537, 0.3577, 0.4392], ["O", "8f", 0.0742, 0.2379, 0.5849], ["O", "8f", 0.0808, 0.4659, 0.4824], ["O", "8f", 0.0923, 0.017, 0.0795], ["O", "8f", 0.1063, 0.2796, 0.1388], ["O", "8f", 0.2276, 0.2981, 0.7337], ["O", "8f", 0.2325, 0.4457, 0.3618]], "relaxed_in": "r²SCAN", "starting_structure": "a calculated one from the Materials Project"}, "ground_state": {"method": "r²SCAN", "program": "our DFT code", "energy_above_hull_meV_per_atom": 0, "magnetic_order_without_4f_moments": "none"}, "notes_on_the_results": {"notes": ["The conductivity would be 4% higher without four-phonon scattering, and unchanged in the relaxation-time approximation.", "Our own correction for the longest sound waves, which phono3py's mesh samples poorly, gives 16% of the conductivity.", "The grains' walls are taken to scatter every phonon. The conductivity in grains includes 0.52 W/(m K) of tunnelling, which was calculated again with the walls' scattering added to the modes' widths. The values by axis within one grain include tunnelling.", "Tunnelling isn't calculated again for the mean values without four-phonon scattering and with one isotope of each element, but is held at 0.51 W/(m K).", "By the fitted force constants, the lowest optical mode at Γ is 76 cm⁻¹, with 82% of its kinetic energy on Sm (77% on Sm3) and 10% on Mo; and the lowest mode of the waves that double the cell, at q = (1/2, 1/2, 0), is 45 cm⁻¹, with 77% of its kinetic energy on Sm (47% on Sm3 and 27% on Sm1), 12% on O and 11% on Mo. A mode can be low because its atoms are heavy, so these shares needn't show which atom is held most loosely.", "A separate calculation of its harmonic spectrum, by frozen waves, found no imaginary mode at its own wavevectors."]}, "run_times": {"this_property": ["Drawing of randomly displaced supercells: 4 s on 4 vCPUs (AMD EPYC).", "Our DFT code, r²SCAN single point, 74 runs: from 7 s (108 atoms, 2 k-points) to 90 s (180 atoms, 4 k-points) on 16 vCPUs, summing to 37 min.", "Our DFT code, r²SCAN DFPT permittivity and Born charges with their ground state (36 atoms, 36 k-points, 288-point k-mesh for the field's response in a reduced basis): 19 min on 16 vCPUs (AMD EPYC).", "phono3py and FourPhonon, phonon Boltzmann transport with three-phonon scattering and randomly sampled four-phonon processes, after a fit of force constants to given forces (36 atoms, 126 three-phonon q-points): 15 min on 16 vCPUs (AMD EPYC).", "Together these used 19 vCPU-hours."]}}